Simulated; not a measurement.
{"formula": "Cu2CdGeSe2S2", "space_group": "Fmm2", "property": "point defect", "of": {"defect": "Li on Cd's site"}, "method": {"name": "r²SCAN supercell at one k-point, searched from several starting structures in PBEsol, corrected for its size, and set against HSE06's band edges", "program": "VASP 6.6.1, with our DFT code for the band edges and the permittivity, and pydefect 0.10.1 for the correction", "known_error": "Twenty-four acceptors' levels were 0.26 eV from measured ones on average, and mostly too deep; formation energies were 0.5 eV off for Schottky and Frenkel pairs, nearly all in halides, and a like calculation of neutral oxygen vacancies was 0.8 eV off."}, "notes": ["Charges from +1 to −1 were calculated, in a supercell of 48 atoms whose images lie 10.4 Å apart. There, at one mean-value k-point, away from Γ, VASP relaxed eight defect structures with PBEsol, and then, with r²SCAN, the best at each charge that the defect held. A relaxation stops, often at its first step in the second functional, once it is predicted to gain under 4 meV more in the first or 8 meV in the second, and that gain is counted. One that runs out of steps may have up to 50 meV left. The size correction (after Kumagai and Oba) uses a static permittivity of 11.3 to 11.8 by axis, from our DFT code's perturbation theory with r²SCAN. That functional gives this crystal a direct gap of only 0.48 eV, so the permittivity is a rough one, from a coarse k-mesh that avoids the points of high symmetry.", "Only the nearest neighbours are listed, so longer bonds may be left out.", "The remaining notes are on the crystal's structure and ground state.", "r²SCAN puts Cu's and Ag's filled d levels too high, so such a compound's gap is typically 0.6 to 1.1 eV too narrow, and can close."], "values": {"host_band_gap_eV": 1.22, "stable_charges": [0, -1], "transition_levels": [{"charges": "0/-1", "above_valence_band_eV": 0.05, "below_conduction_band_eV": 1.17, "kind": "shallow acceptor"}], "formation_energy_with_fermi_level_at_valence_band_top_eV": {"0": 0.65, "-1": 0.7}, "formation_energy_with_fermi_level_in_mid_gap_eV": 0.1, "growth_for_these_energies": {"favours_the_defect": "most", "chemical_potentials_from_elements_at_0_K_eV": {"Li": -2.09, "Cd": -1.05}, "in_equilibrium_with": ["the phases into which the crystal would decompose, in its place", "elemental Ge", "solid CdSe from the Materials Project", "solid GeSe₂ from the Materials Project", "solid Li₂CdGeSe₄ from OQMD"]}}, "structure": {"cell": {"a": 7.944, "b": 7.976, "c": 10.792}, "sites": [["Cu", "8b", 0.25, 0.25, 0], ["Cd", "4a", 0, 0, 0.228], ["Ge", "4a", 0, 0, 0.7329], ["Se", "8c", 0, 0.2324, 0.8714], ["S", "8d", 0.2248, 0, 0.6024]], "relaxed_in": "r²SCAN", "starting_structure": "a calculated one from the Open Quantum Materials Database"}, "ground_state": {"method": "r²SCAN", "program": "our DFT code", "energy_above_hull_meV_per_atom": 16, "magnetic_order": "none"}, "notes_on_the_results": {"notes": ["Aligned by the mean electrostatic potential, HSE06's valence-band top lies 0.59 eV below r²SCAN's, and its conduction-band bottom 0.14 eV above r²SCAN's, whose gap is 0.49 eV with the supercell's settings. Unless it is said below, a deep level stays put while those edges move, so its depth changes by that edge's shift.", "The level (0/−1) is shallow: no deeper state of its hole was found by a search that began in PBEsol, and a hydrogen-like model with a calculated band mass of 0.51 free-electron masses binds it by roughly 0.052 eV.", "At a charge of −1, it has 2 S at 2.48 Å and 2 Se at 2.56 Å, where Cd had 2 S at 2.57 Å and 2 Se at 2.64 Å.", "These energies put the crystal 16 meV per atom above its competing phases of other formulas, which is within the functional's error, so it is taken as level with them, which narrows the chemical potentials' range or fixes them.", "With the Fermi level less than 0.51 eV below the conduction-band bottom its energy is below zero, so it would form until it had pushed the Fermi level back."]}, "run_times": {"this_property": ["Our DFT code, r²SCAN single point (8 atoms, 4×4×4 k-mesh): 10 s on 4 vCPUs (Intel Xeon).", "Our DFT code, HSE06 single point with band energies (8 atoms, 5×5×5 k-mesh, bands at 2 k-points): 1.7 min on 16 vCPUs (Intel Xeon).", "Our DFT code, r²SCAN single point with band energies (8 atoms, 5×5×5 k-mesh, bands at 4 k-points): 13 s on 4 vCPUs (Intel Xeon).", "Our DFT code, r²SCAN DFPT permittivity and Born charges with their ground state (8 atoms, 4×4×4 k-mesh): 14 min on 4 vCPUs (Intel Xeon).", "Our DFT code, r²SCAN DFPT Γ-point phonons with their ground state (8 atoms, 4×4×4 k-mesh): 67 s on 16 vCPUs (Intel Xeon).", "pydefect, finite-size charge corrections, 7 runs: 2 s each on 4 vCPUs, summing to 14 s.", "Its runs, timed or not, include those on the perfect crystal, and any on an element, but not those behind its hull of competing phases."]}}